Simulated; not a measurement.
{"formula": "La8CoPd2", "space_group": "C2/m", "property": "Bader charges", "method": {"name": "r²SCAN, with Bader's analysis of the density", "program": "our DFT code", "known_error": "In our tests on over 100 crystals, our DFT code's and VASP's mean charges of an element differed by 0.01 e in the median, and by about 0.3 e at most, in perchlorates, where our DFT code's match a calculation with all the electrons."}, "notes": ["Sites are numbered by element in the order of the structure's list, and are given only where an element's atoms differ by 0.05 e or more.", "A Bader charge is not an oxidation state: in a salt it's usually smaller, and in an alloy it also counts how the atoms share the space.", "Our own script averages the atoms' charges, and gives any maximum of the density on a bond between two like atoms of a non-metal or metalloid to those atoms.", "The remaining notes are on the crystal's structure and ground state.", "r²SCAN puts the magnetic metals Cr, Fe and Co too low in energy beside many of their compounds, so one that has been made can seem unstable, most of all where that element is among its competing phases.", "r²SCAN can give a metal moments that are too large, or that the real one lacks, and can choose the wrong order."], "caution": "Some of these results are doubtful; see the notes after them.", "values": {"mean_charges_e": null}, "structure": {"cell": {"a": 19.218, "b": 3.957, "c": 9.271, "beta": 94.43}, "sites": [["La", "4i", 0.0939, 0, 0.5377], ["La", "4i", 0.1566, 0, 0.9813], ["La", "4i", 0.2801, 0, 0.6633], ["La", "4i", 0.4904, 0, 0.8089], ["Co", "2a", 0, 0, 0], ["Pd", "4i", 0.3298, 0, 0.2622]], "relaxed_in": "r²SCAN", "starting_structure": "a calculated one from the Alexandria database"}, "ground_state": {"method": "r²SCAN", "program": "our DFT code", "energy_above_hull_meV_per_atom": 42, "magnetic_order": "ferromagnetic", "kind_of_order_is_decided_in_this_method": false}, "notes_on_the_results": {"notes": ["A run for this analysis departs from the ground state's: a moment differs by 0.55 μB. So one of the two isn't converged, or they are in different states. For that reason its figures, which follow, don't count as the crystal's values.", "Bader charges, in e, as each element's mean: La +0.65, Co −1.59 and Pd −1.79.", "Where an element's atoms differ, their charges by site are: La1 +0.40, La2 +0.97, La3 +0.48 and La4 +0.73.", "The atoms' regions have mean volumes, in Å³, of: La 32.8, Co 25.5 and Pd 31.8."]}, "run_times": {"this_property": ["Our DFT code, r²SCAN single point with Bader charges (11 atoms, 270 k-points, spin-polarised): 13 min on 16 vCPUs (AMD EPYC)."]}}